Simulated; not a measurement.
{"what": "The passage of one Fe atom through monolayer 1H-WSe₂ with two neighbouring Se vacancies in the upper face.", "series": ["Metals through monolayer 1H-WSe₂ with two neighbouring Se vacancies in the upper face (the metal changes)", "Fe through openings in monolayer 1H-WSe₂ (the opening changes)"], "method": "Plane-wave PAW DFT in our DFT code, with a smooth cutoff about 510 eV, Gaussian smearing of 0.01 eV, a dipole correction and a search for lower electronic states at each minimum and top. Structures, and every value that names no other method, are from r²SCAN+rVV10 on Γ alone, at its own lattice constant. The values of HSE06+rVV10, rev-vdW-DF2, RPBE are single points at those structures, and not their own minima or saddles. HSE06's rVV10 has our DFT code's own fitted damping. RPBE has no dispersion. Each value under energies includes the change that r²SCAN+rVV10 gave on a Γ-centred 3×3 k-mesh. The periodic cell is neutral, with one guest, and the sheet free-standing, with no substrate, metal film or field. Energies are static, with no zero-point or thermal terms, and with collinear spin and no spin–orbit coupling.", "search": "The learned potential PET-MAD-S 1.6 proposed the structures: it dropped the atom on up to ten spots of each face (or of one, where they're alike) and put it at 16 random places in the sheet, all within 2.3 Å of the defect's middle, and relaxed 14 ways through, of which 2 had their minima relaxed in DFT. The minima and tops given here were then relaxed in r²SCAN+rVV10, with every atom free and the cell fixed, the tops by a climbing elastic band. The atom was also dropped into the widest channel, and straight over the potential's best landing, in r²SCAN+rVV10 itself. The path is the lowest over all those hops, which may be joined through copies by symmetry. Hops that looked far lower than the highest weren't climbed. No path was tried on which the atom stays behind in place of one of the sheet's, so a lower route may exist. The landings and the path were chosen on the coarser k-mesh. In choosing the deepest minimum, one more within 0.15 eV of the lowest was also compared on the finer one.", "lab_check": "The barriers are unchecked, as we found no measured one for a metal's passage through a known opening. Against related measurements, mostly on supported sheets or bulk crystals, r²SCAN+rVV10 missed two of our marks. Taking a top under the free atom's energy plus 0.3 eV as passable, it gave 4 of 5 reported outcomes (3 of them inferred with DFT's help), but not the only one that was blocked, Au at bilayer silica. For K on graphene it gave a binding 46% (0.46 eV) stronger, and a height just over 7% lower, than those on graphite, against marks of 25% and 7%. It met our marks on 6 bond lengths in graphene's holes (1.2% off on average; 4 are EXAFS fits of N-doped carbon powders) and on adatoms' sites and magnetism (5 of 6 right, but not Co's site).", "known_errors": "The search can miss a lower path or minimum. A second one, with other random starts and twice the effort, moved 5 of 58 random cases' barriers by over 0.1 eV: one down by 0.4 eV (53%), and four up by 8 to 14%. Another learned potential led DFT to a barrier over 0.1 eV lower in 2 of 27 (by 4 to 5%), and to such a deeper minimum in 1 of 28 (by 7% of its binding). Cells about twice as large moved 10 barriers by 0.05 eV on average (1.5% of their mean, but 45% of the smallest), and their binding energies by up to 7%, though the cases that depend most on the k-mesh weren't among them. In 4 cases VASP, on the same structures, differed by up to 0.02 eV in the barrier (at most 8%) and up to 0.13 eV in the binding energy (29% of that one).", "definitions": "A minimum counts if the guest has pulled none of the sheet's atoms from its place and lies within 3.1 Å of the defect's axis, or else only where no other was found. A landing is the lowest such one that an atom dropped from that side relaxed into, which can lie within the sheet, or at which the proposed paths stopped at over 2.2 Å from the middle on that side, if the way from there has the same top. A barrier is the path's top over that landing, so it leaves out the energy to get away again afterwards. The binding energy is the free atom's and the empty sheet's, less that of the deepest minimum that counts, which needn't lie on the path. A height is over the sheet's middle plane, as that lies about the atom. The solid metal is bcc Fe.", "empty_sheet": {"cell": "W27Se52", "unstrained_lattice_constant_A": 3.299, "faces_are_alike": false, "widest_straight_channel_radius_to_the_nuclei_A": 1.67, "cell_moment_muB": {"r²SCAN+rVV10": 0.0, "HSE06+rVV10": 0.0, "rev-vdW-DF2": 0.0, "RPBE": 0.0}, "highest_filled_and_lowest_empty_level_from_the_upper_vacuum_eV": {"r²SCAN+rVV10": [-5.39, -4.25], "HSE06+rVV10": [-5.62, -4.1]}, "about": "This is the lowest form that was found from starts near the plain cut. One whose atoms have hopped to other sites could be lower.", "largest_move_as_the_opening_relaxed_A": 0.35}, "free_atom_moment_muB": {"r²SCAN+rVV10": 4.0, "HSE06+rVV10": 4.0, "rev-vdW-DF2": 4.0, "RPBE": 4.0}, "energies": {"barrier_from_above_eV": {"r²SCAN+rVV10": 2.95, "HSE06+rVV10": 3.33, "rev-vdW-DF2": 2.49, "RPBE": 2.68}, "barrier_from_below_eV": {"r²SCAN+rVV10": 0.6, "HSE06+rVV10": 1.15, "rev-vdW-DF2": 0.04, "RPBE": 0.31}, "binding_energy_eV": {"r²SCAN+rVV10": 4.0, "HSE06+rVV10": 3.25, "rev-vdW-DF2": 4.09, "RPBE": 3.36}, "top_over_the_free_atom_eV": {"r²SCAN+rVV10": -1.05, "HSE06+rVV10": 0.09, "rev-vdW-DF2": -1.59, "RPBE": -0.68}, "deepest_minimum_over_the_solid_metal_eV": {"r²SCAN+rVV10": 0.89}, "top_over_the_solid_metal_eV": {"r²SCAN+rVV10": 3.84}, "deepest_minimum_over_an_adatom_on_the_perfect_sheet_eV": {"r²SCAN+rVV10": -2.71, "HSE06+rVV10": -2.9, "rev-vdW-DF2": -2.55, "RPBE": -2.53}, "top_over_an_adatom_on_the_perfect_sheet_eV": {"r²SCAN+rVV10": 0.24, "HSE06+rVV10": 0.43, "rev-vdW-DF2": -0.06, "RPBE": 0.15}}, "agreement": {"barrier_from_above": "The 4 functionals span 0.84 eV (28% of r²SCAN+rVV10's value), and agree on the sign.", "binding_energy": "The 4 functionals span 0.84 eV (21% of r²SCAN+rVV10's value), and agree on the sign.", "top_over_the_free_atom": "The 4 functionals span 1.68 eV (160% of r²SCAN+rVV10's value), and differ in sign."}, "rates": {"about": "log₁₀ of the passages a second of an atom at the upper landing, by Arrhenius's law with an assumed, and not calculated, attempt frequency of 10¹³ per second. It leaves out getting away on the far side, and the atom's leaving by easier ways.", "at_100_C": {"r²SCAN+rVV10": -26.8, "HSE06+rVV10": -32.0, "rev-vdW-DF2": -20.6, "RPBE": -23.2, "spread_in_decades": 11.3}, "at_400_C": {"r²SCAN+rVV10": -9.1, "HSE06+rVV10": -11.9, "rev-vdW-DF2": -5.6, "RPBE": -7.1, "spread_in_decades": 6.3}}, "landing_from_above": {"height_A": 1.77, "nearest_neighbours_A": {"W": [2.43, 2.51, 2.74], "Se": [2.71]}, "guest_hirshfeld_moment_muB": 2.81, "guest_bader_charge_e": 0.29, "largest_move_of_a_sheet_atom_A": 0.09, "cell_moment_muB": {"r²SCAN+rVV10": 2.0, "HSE06+rVV10": 2.0, "rev-vdW-DF2": 2.0, "RPBE": 2.0}, "highest_filled_and_lowest_empty_level_from_the_upper_vacuum_eV": {"r²SCAN+rVV10": [-4.63, -4.06], "HSE06+rVV10": [-4.71, -3.96]}}, "landing_from_below": {"height_A": -2.63, "nearest_neighbours_A": {"Se": [2.29, 2.33, 2.33], "W": [2.55]}, "guest_hirshfeld_moment_muB": 2.85, "guest_bader_charge_e": 0.66, "largest_move_of_a_sheet_atom_A": 0.28, "cell_moment_muB": {"r²SCAN+rVV10": 2.0, "HSE06+rVV10": 2.0, "rev-vdW-DF2": 2.0, "RPBE": 2.0}, "highest_filled_and_lowest_empty_level_from_the_upper_vacuum_eV": {"r²SCAN+rVV10": [-4.79, -4.29], "HSE06+rVV10": [-5.02, -4.15]}}, "top_of_the_path": {"height_A": -1.62, "nearest_neighbours_A": {"W": [2.12], "Se": [2.22, 2.23, 2.5]}, "guest_hirshfeld_moment_muB": 2.23, "guest_bader_charge_e": 0.47, "sheet_bonds_opened": ["Se–W from 2.49 to 3.51 Å", "Se–W from 2.51 to 3.43 Å"], "largest_move_of_a_sheet_atom_A": 0.65, "cell_moment_muB": {"r²SCAN+rVV10": 2.0, "HSE06+rVV10": 2.0, "rev-vdW-DF2": 0.0, "RPBE": 0.0}, "highest_filled_and_lowest_empty_level_from_the_upper_vacuum_eV": {"r²SCAN+rVV10": [-5.03, -4.51], "HSE06+rVV10": [-5.36, -4.44]}, "energy_of_bending_the_sheet_alone_eV": 4.33}, "path": {"about": "From above to below, in r²SCAN+rVV10, without the finer mesh. Energies count from the landing from above, and the images' include the smearing's entropy.", "steps": [{"minimum_eV": 0.0, "height_A": 1.77, "nearest_neighbours_A": {"W": [2.43, 2.51, 2.74], "Se": [2.71]}}, {"hop": "climbed", "top_eV": 2.29, "images_height_A": [1.77, 1.65, 1.27, 0.86, 0.46, 0.04, -0.15, -0.32, -0.34], "images_eV": [0.0, 0.09, 0.26, 0.87, 1.86, 2.2, 2.29, 2.25, 2.23], "images_cell_moment_muB": [2.0, 2.0, 2.0, 2.0, 2.0, 2.0, 2.0, 2.0, 2.0]}, {"minimum_eV": 2.23, "height_A": -0.34, "nearest_neighbours_A": {"Se": [2.29, 2.33, 2.47], "W": [2.35, 2.53, 2.68, 3.08]}}, {"hop": "climbed", "top_eV": 2.91, "images_height_A": [-0.34, -0.48, -0.43, -0.85, -1.62, -2.63], "images_eV": [2.23, 2.4, 2.34, 2.69, 2.91, 2.34], "images_cell_moment_muB": [2.0, 2.0, 2.0, 2.0, 2.0, 2.0], "its_dips_relaxed": [{"minimum_eV": 2.23, "height_A": -0.34, "nearest_neighbours_A": {"Se": [2.29, 2.33, 2.47], "W": [2.35, 2.53, 2.68, 3.09]}}]}, {"minimum_eV": 2.34, "height_A": -2.63, "nearest_neighbours_A": {"Se": [2.29, 2.33, 2.33], "W": [2.55]}}], "crosses_this_far_from_the_axis_A": 1.8}, "structures": {"about": "Cartesian positions in Å, from r²SCAN+rVV10, of the guest and of 24 of the sheet's atoms about its way.", "cell": [[14.846, 8.572, 0.0], [-14.846, 8.572, 0.0], [0.0, 0.0, 17.0]], "empty": ["W 2.30 -0.55 -0.15", "Se 3.95 -1.41 1.60", "Se 4.11 -1.41 -1.70", "Se -3.97 1.44 1.63", "Se -4.11 1.45 -1.69", "W -0.72 -0.41 -0.25", "Se 0.80 -1.45 -1.93", "W -2.35 2.32 -0.11", "Se -0.86 1.42 -1.93", "Se -2.41 4.18 1.62", "Se -2.49 4.28 -1.70", "W 0.68 2.27 -0.15", "Se 2.18 1.26 1.59", "Se 2.45 1.41 -1.73", "Se 0.75 4.13 1.60", "Se 0.83 4.26 -1.70", "W -2.40 -3.26 -0.02", "Se -0.74 -4.16 1.63", "Se -0.80 -4.28 -1.69", "W 0.84 -3.19 -0.11", "Se 2.41 -4.18 1.62", "W -4.03 -0.44 -0.02", "Se -2.20 -1.27 1.57", "Se -2.45 -1.41 -1.76"], "landing_from_above": ["Fe -0.56 1.06 1.56", "W 2.29 -0.59 -0.14", "Se 3.95 -1.43 1.61", "Se 4.11 -1.41 -1.69", "Se -3.99 1.43 1.65", "Se -4.12 1.44 -1.69", "W -0.71 -0.46 -0.32", "Se 0.84 -1.48 -1.99", "W -2.37 2.32 -0.08", "Se -0.85 1.44 -1.92", "Se -2.41 4.20 1.63", "Se -2.49 4.29 -1.68", "W 0.73 2.34 -0.18", "Se 2.14 1.22 1.63", "Se 2.47 1.38 -1.73", "Se 0.76 4.17 1.60", "Se 0.83 4.33 -1.74", "W -2.40 -3.26 -0.04", "Se -0.72 -4.15 1.60", "Se -0.81 -4.29 -1.71", "W 0.87 -3.22 -0.16", "Se 2.42 -4.19 1.61", "W -4.04 -0.44 -0.03", "Se -2.20 -1.25 1.57", "Se -2.50 -1.45 -1.81"], "landing_from_below": ["Fe -0.86 -0.50 -2.96", "W 2.30 -0.58 -0.19", "Se 3.93 -1.41 1.60", "Se 4.16 -1.42 -1.70", "Se -3.96 1.45 1.60", "Se -4.16 1.47 -1.72", "W -0.60 -0.34 -0.43", "Se 0.98 -1.61 -2.08", "W -2.38 2.38 -0.16", "Se -0.90 1.66 -2.08", "Se -2.42 4.18 1.62", "Se -2.53 4.35 -1.71", "W 0.65 2.28 -0.19", "Se 2.13 1.23 1.55", "Se 2.46 1.42 -1.74", "Se 0.74 4.11 1.60", "Se 0.85 4.31 -1.70", "W -2.38 -3.31 -0.05", "Se -0.72 -4.15 1.60", "Se -0.80 -4.33 -1.72", "W 0.87 -3.25 -0.16", "Se 2.41 -4.19 1.62", "W -4.05 -0.41 -0.05", "Se -2.10 -1.21 1.40", "Se -2.59 -1.50 -1.83"], "top_of_the_path": ["Fe -1.22 -0.20 -1.83", "W 2.40 -0.54 -0.14", "Se 3.98 -1.42 1.64", "Se 4.18 -1.42 -1.71", "Se -3.92 1.43 1.50", "Se -4.14 1.46 -1.77", "W -0.36 -0.61 0.07", "Se 0.91 -1.49 -1.96", "W -2.31 2.37 -0.26", "Se -0.77 1.92 -2.33", "Se -2.40 4.14 1.56", "Se -2.52 4.37 -1.74", "W 0.67 2.33 -0.20", "Se 2.15 1.29 1.57", "Se 2.48 1.44 -1.73", "Se 0.74 4.14 1.59", "Se 0.89 4.36 -1.70", "W -2.45 -3.31 -0.06", "Se -0.76 -4.15 1.61", "Se -0.80 -4.31 -1.68", "W 0.86 -3.23 -0.11", "Se 2.42 -4.18 1.64", "W -4.09 -0.47 -0.14", "Se -2.28 -1.30 1.51", "Se -2.83 -1.72 -2.04"]}, "run_times": ["relaxation with r²SCAN+rVV10 in our DFT code (3 atoms): 8 s on 8 vCPUs (AMD EPYC).", "starting structures, relaxed by the learned potential PET-MAD-S 1.6 (79 atoms): 58 s on 4 vCPUs (AMD EPYC).", "r²SCAN+rVV10 relaxations in our DFT code, with searches for lower electronic states, 28 runs (79 to 80 atoms): 139 to 5,457 s each on 16 vCPUs (AMD EPYC, AMD EPYC 9755, Intel Xeon).", "a search for resting places and paths, by the learned potential PET-MAD-S 1.6 (80 atoms): 736 s on 8 vCPUs (Intel Xeon).", "r²SCAN+rVV10 climbing elastic band in our DFT code, with a search for lower electronic states at its top, 3 runs (80 atoms): 1,712 to 7,667 s each on 16 vCPUs (AMD EPYC, Intel Xeon).", "single points in our DFT code, with searches for lower electronic states, by r²SCAN+rVV10, rev-vdW-DF2, RPBE, 6 runs (1 to 80 atoms): 396 to 2,330 s each on 16 vCPUs (AMD EPYC, Intel Xeon, Intel Xeon 6975P-C).", "HSE06+rVV10 single point in our DFT code, started from r²SCAN+rVV10's, with searches for lower electronic states, 3 runs (80 atoms): 70 to 84 s each on one H100.", "single points in our DFT code, with searches for lower electronic states, by r²SCAN+rVV10 (79 atoms): 357 s on 16 vCPUs (AMD EPYC).", "HSE06+rVV10 single point in our DFT code, started from r²SCAN+rVV10's, with searches for lower electronic states, 2 runs (1 to 79 atoms): 28 to 50 s each on one H200.", "r²SCAN+rVV10 relaxation of the solid metal in our DFT code (1 atoms): 9 s on 8 vCPUs (AMD EPYC)."]}